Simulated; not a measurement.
{"formula": "Pr4MgCo", "space_group": "F-43m", "property": "Bader charges", "method": {"name": "r²SCAN, with Bader's analysis of the density", "program": "our DFT code", "known_error": "In our tests on ten compounds of lanthanides with 4f in the core, our DFT code's charge on the lanthanide was 0.03 to 0.08 e higher than VASP's, and no other element's differed by more."}, "notes": ["Sites are numbered by element in the order of the structure's list, and are given only where an element's atoms differ by 0.05 e or more.", "A Bader charge is not an oxidation state: in a salt it's usually smaller, and in an alloy it also counts how the atoms share the space.", "Our own script averages the atoms' charges, and gives any maximum of the density on a bond between two like atoms of a non-metal or metalloid to those atoms.", "Electrons between the atoms, as in an electride, count as an atom's unless the density has a maximum there.", "The remaining notes are on the crystal's structure and ground state.", "Pr is calculated as trivalent, with its 4f electrons held in the core, so their moment and levels are left out. Its PAW file is pslibrary's, regenerated with an added f projector that was set by agreement with VASP.", "r²SCAN puts the magnetic metals Cr, Fe and Co too low in energy beside many of their compounds, so one that has been made can seem unstable, most of all where that element is among its competing phases.", "r²SCAN can give a metal moments that are too large, or that the real one lacks, and can choose the wrong order."], "values": {"mean_charges_e": {"Pr": 0.62, "Mg": -0.61, "Co": -1.74}, "charges_of_unlike_sites_e": {"Pr1": 0.81, "Pr2": 0.43, "Pr3": 0.67}, "mean_basin_volumes_Å3": {"Pr": 29.7, "Mg": 28.9, "Co": 26.7}, "electrons_outside_the_atoms_per_formula_unit": 0.11}, "structure": {"cell": {"a": 14.115}, "sites": [["Pr", "16e", 0.0949, 0.0949, 0.0949], ["Pr", "24f", 0.3111, 0, 0], ["Pr", "24g", 0.562, 0.25, 0.25], ["Mg", "16e", 0.3279, 0.3279, 0.3279], ["Co", "16e", 0.8903, 0.8903, 0.8903]], "relaxed_in": "r²SCAN", "starting_structure": "a calculated one from the Materials Project"}, "ground_state": {"method": "r²SCAN", "program": "our DFT code", "energy_above_hull_meV_per_atom": 17, "magnetic_order_without_4f_moments": "antiferromagnetic"}, "notes_on_the_results": {"notes": ["The density has maxima away from the nuclei, whose 0.11 electrons per formula unit belong to no atom."]}, "run_times": {"this_property": ["Our DFT code, r²SCAN single point with Bader charges (24 atoms, 5×5×5 k-mesh, spin-polarised): 7.3 min on 16 vCPUs (AMD EPYC)."]}}